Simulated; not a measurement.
{"material": "amorphous Si₈₈Ca₁₂ oxynitride with 51% N", "nominal_atomic_percent": {"Ca": 4.8, "N": 30.58, "O": 29.38, "Si": 35.23}, "how_its_cells_were_made": "The learned potential PET-MAD-S 1.6 cooled 6 melts of about 98 atoms (starting temperature 3600 to 4000 K) at 79 to 89 K/ps, with its pressure corrected to DFT's, to 45% of their starting temperature, and then to 300 K in a few ps. VASP, in r²SCAN+rVV10 without spin, then relaxed each glass's atoms and volume at 0 K. Springs kept the hot anions from pairing. So fast a quench leaves more disorder than a real glass has, and the composition may really crystallise or unmix.", "cell": "Number 2 of 6. One cell's values scatter about the glass's.", "atoms_in_the_cell": {"Ca": 5, "N": 30, "O": 30, "Si": 35}, "structure": {"method": "A learned potential's quench, last relaxed in r²SCAN+rVV10 by our DFT code.", "cubic_cell_side_angstrom": 10.918, "positions_angstrom": {"Ca": [[5.85, 2.71, 0.27], [7.1, 0.14, 2.08], [0.51, 10.48, 0.61], [1.39, 8.92, 5.08], [4.63, 0.37, 5.5]], "N": [[5.8, 1.37, 7.17], [5.54, 0.4, 10.0], [2.63, 5.07, 7.96], [10.52, 2.98, 1.1], [9.88, 6.7, 6.44], [5.71, 9.46, 1.13], [1.95, 10.38, 8.91], [1.38, 8.41, 0.92], [10.8, 1.05, 7.68], [3.23, 7.52, 4.71], [7.29, 5.72, 5.24], [10.13, 8.89, 2.71], [5.49, 8.96, 5.5], [6.82, 4.01, 7.42], [5.78, 3.43, 5.26], [3.51, 7.87, 7.51], [1.49, 3.88, 9.83], [8.41, 8.41, 5.65], [0.99, 6.93, 3.5], [0.17, 2.06, 5.08], [8.42, 2.01, 6.18], [0.06, 9.25, 7.01], [6.95, 4.41, 10.15], [2.07, 2.83, 7.01], [3.56, 1.95, 9.12], [3.35, 5.13, 3.0], [3.8, 8.82, 10.14], [0.97, 10.89, 3.2], [8.66, 6.57, 3.48], [4.93, 6.1, 6.48]], "O": [[1.97, 5.07, 5.19], [8.71, 8.4, 8.31], [9.56, 0.44, 1.85], [8.03, 7.85, 1.27], [3.29, 0.14, 0.4], [0.07, 4.42, 6.99], [6.99, 4.08, 3.0], [2.55, 2.36, 3.73], [1.25, 1.45, 10.55], [6.23, 1.31, 3.81], [8.64, 2.62, 8.8], [6.39, 7.21, 10.42], [9.34, 0.11, 4.42], [2.05, 0.56, 5.63], [0.33, 6.31, 8.79], [4.75, 2.94, 2.52], [2.42, 6.48, 10.34], [3.79, 7.34, 1.51], [5.04, 5.18, 0.77], [5.87, 6.42, 2.93], [4.24, 10.41, 7.8], [7.8, 9.58, 10.44], [7.75, 2.08, 1.18], [8.95, 5.21, 8.54], [2.4, 3.19, 1.27], [8.34, 0.09, 8.18], [9.05, 2.48, 3.41], [10.27, 10.09, 9.57], [7.46, 9.12, 3.41], [4.77, 5.75, 9.18]], "Si": [[1.64, 4.42, 6.57], [10.24, 10.57, 3.14], [10.21, 5.64, 7.71], [9.25, 2.2, 1.77], [3.18, 3.44, 2.65], [2.42, 6.21, 4.06], [1.03, 2.96, 0.35], [9.58, 8.35, 6.93], [8.7, 9.77, 9.16], [5.99, 2.91, 3.66], [9.08, 1.48, 7.72], [1.42, 1.26, 4.16], [7.18, 5.61, 3.52], [2.85, 7.82, 0.28], [1.6, 5.52, 9.39], [0.36, 10.36, 8.24], [4.52, 6.02, 2.07], [4.99, 0.84, 8.5], [7.82, 4.07, 8.8], [0.64, 7.93, 2.29], [5.91, 5.67, 10.35], [6.12, 4.92, 6.17], [2.57, 3.24, 8.6], [6.85, 8.51, 0.35], [6.72, 2.56, 6.5], [2.6, 0.77, 9.96], [3.33, 9.25, 8.54], [4.38, 7.68, 5.89], [3.99, 6.23, 7.89], [7.0, 8.9, 4.96], [8.67, 6.71, 5.24], [8.61, 8.07, 2.72], [0.99, 1.62, 6.51], [4.71, 10.16, 10.91], [9.41, 1.75, 4.8]]}}, "density": {"method": "The volume that VASP's r²SCAN+rVV10 gave after the learned potential's quench.", "known_error": "It was 4% from the measured density (root mean square) in 45 oxide glasses and dense films.", "g_per_cm3": 2.66}, "thermal_conductivity": {"method": "Calculated by the harmonic theory of Allen and Feldman, in r²SCAN+rVV10 without spin, by our plane-wave PAW DFT code. That relaxed the cell's atoms again at its volume, to 0.003 eV/Å, and found its force constants by perturbation theory, at 500 eV and Γ. They were interpolated to 4×4×4 wavevectors, with the long-ranged forces of the Born charges. A mode's diffusivity sums its couplings to the others by the heat flux, and we gave that sum's delta function a Gaussian's standard deviation of 1.6 meV, which is four spacings of the lower half of the modes. The modes have Bose–Einstein statistics, and the structure is frozen at every temperature. Anharmonicity, the long free paths of sound waves, any electrons' heat and a film's interfaces are left out.", "known_error": "It usually reads low, and it failed its check on films. For about 55 bulk oxide glasses at room temperature, it gave a median 0.8 of the measured value, and 0.65 to 1.1 for eight in ten. About a quarter of those were measured as diffusivities, which we multiplied by our own heat capacities. For 19 oxide and nitride films the median was 0.8 too, but that range was 0.5 to 1.6, and it predicted the changes between one laboratory's films no better than assuming none. In–Zn and In–Ga–Zn oxides read 0.45 to 0.75, and no oxide of Hf or Zr could be checked. Other temperatures are nearly unchecked, and the cold values can be much lower still, as Si₃N₄'s was at 100 K.", "at_300_k_w_per_m_k": 1.01, "along_x_y_and_z_at_300_k_w_per_m_k": [0.997, 1.03, 0.995], "by_temperature_w_per_m_k": {"100 K": 0.446, "150 K": 0.658, "200 K": 0.811, "250 K": 0.923, "300 K": 1.01, "400 K": 1.12, "500 K": 1.19, "600 K": 1.24}}, "dielectric_response": {"method": "Perturbation theory in r²SCAN+rVV10 by our DFT code, on a shifted 2×2×2 mesh, with the ions' part from the harmonic modes at Γ. One soft mode can dominate that part in a cell.", "known_error": "These weren't themselves checked against measurements. In 356 oxide cells both constants were a median 2% above those of a method in VASP, whose static constant erred by about 25% against measured oxides. That one was 1.6 to 1.8 times too high for five of nine films with much La or Zr, and only 0.4 to 0.6 of the four highest measured constants, those of Nb₂O₅, SrTa₂O₆, LaLuO₃ and a bismuth borate.", "electronic_dielectric_constant": 3.09, "static_dielectric_constant": 6.47, "mean_born_charges_e": {"Ca": 2.36, "N": -2.18, "O": -1.87, "Si": 3.14}}, "run_times": ["r²SCAN+rVV10 relaxation, perturbation theory with a field and Allen–Feldman sums in our DFT code (100 atoms): 378 s on 16 vCPUs (AMD EPYC)."]}